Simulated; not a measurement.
{"formula": "NaGd2CuS4", "space_group": "Cmcm", "property": "effective masses", "method": {"name": "r²SCAN without spin–orbit coupling or phonons, as the bare bands' conductivity masses, averaged over each edge's carriers at 300 K", "program": "The DFT code and BoltzTraP2 26.3.1", "known_error": "We have no test on magnets, whose masses depend strongly on the functional."}, "notes": ["A carrier's mass is the harmonic mean over directions.", "The distance to the next band is the least at one k-point, among the states within 0.1 eV of the edge.", "Spin–orbit coupling on its heavy atoms can change the masses markedly.", "The moments are held in their order, which a real crystal may have lost at 300 K. Another order, even of nearly the same energy, can halve or double a heavy mass.", "Coordinates of k are in the reciprocal axes of the conventional cell.", "The remaining notes are on the crystal's structure and ground state.", "The gap in r²SCAN is typically 20 to 30% too narrow, by our tests.", "r²SCAN can choose the wrong magnetic order, or give one to a crystal that really has none."], "values": {"electron_mass_mₑ": 0.78, "electron_masses_by_direction_mₑ": {"along a": 0.37, "along b": 1.1, "along c": 6.1}, "electron_density_of_states_mass_mₑ": 1.3, "effective_density_of_conduction_states_at_300_K_per_cm3": 3.9e+19, "conduction_bottom_at": "zone-boundary point k = (0, 1, 0)", "distance_to_the_next_conduction_band_of_its_spin_eV": 0.0, "hole_mass_mₑ": 1.1, "hole_masses_by_direction_mₑ": {"along a": 0.44, "along c": 1.9, "along b": 20}, "hole_density_of_states_mass_mₑ": 2.0, "effective_density_of_valence_states_at_300_K_per_cm3": 7e+19, "valence_top_at": "Γ", "distance_to_the_next_valence_band_of_its_spin_eV": 0.03}, "structure": {"cell": {"a": 3.936, "b": 13.148, "c": 13.721}, "sites": [["Na", "4c", 0, 0.1105, 0.25], ["Gd", "8f", 0, 0.3653, 0.0649], ["Cu", "4c", 0, 0.8411, 0.25], ["S", "4a", 0, 0, 0], ["S", "4c", 0, 0.4412, 0.25], ["S", "8f", 0, 0.2686, 0.6171]], "relaxed_in": "r²SCAN", "starting_structure": "a calculated one, made by putting other elements into a structure from the Materials Project or the Crystallography Open Database and relaxing it with the learned potential PET-OMat"}, "ground_state": {"method": "r²SCAN", "program": "dft", "energy_above_hull_meV_per_atom": 9, "magnetic_order": "antiferromagnetic"}, "run_times": {"this_property": ["r²SCAN single point with band energies, 6 runs (16 atoms, 180 k-points, spin-polarised): from 24 s (bands at 48 k-points) to 2.1 min (bands at 320 k-points) on 16 vCPUs, summing to 7.0 min.", "BoltzTraP2, band interpolation and Boltzmann transport (16 atoms, 12 bands, 489 irreducible k-points): 23 s on 4 vCPUs (Intel Xeon).", "Together these used 1.9 vCPU-hours."]}}